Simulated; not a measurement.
{"guest": "As", "face": "Rh(211)", "about": "As in place of Rh, from the face inwards. That bears on whether it gathers at the face of a growing film of Rh, or is buried in it. The face was cut from the crystal with a = 3.81 Å. It has (111) terraces three atoms wide, between (100) steps. In r²SCAN+rVV10 a thinner clean slab has a lower magnetic state, which isn't used.", "method": "Plane-wave PAW DFT in VASP 6.6.1, with its usual datasets at 450 eV. rev-vdW-DF2 made the structures, from the proposals of the learned potential PET-MAD. RPBE, BEEF-vdW and r²SCAN+rVV10 are single points on those, with all lengths scaled to each one's own lattice. The face is an ideal one, in a small cell with no other defect, and energies are electronic unless they say otherwise. The slab is Rh56, 10.0 Å thick with its lowest 16 atoms held, in a cell of 0.71 nm² by 23.6 Å. Its k-mesh is 3×3 for structures and 4×4 shifted for energies, which are extrapolated from a Gaussian smearing of 0.2 eV, and have a dipole correction. The slab's runs have no spin, and each state was tested for a magnet from one start in rev-vdW-DF2. Against rev-vdW-DF2's, lengths are +1.2% in RPBE, +1.2% in BEEF-vdW, -0.3% in r²SCAN+rVV10. The guest is counted from AsH3 less 3/2 H2, in the gas, and the atom that it replaces from solid Rh.", "search": "One Rh atom was replaced in each of 4 of its planes. At each site, PET-MAD relaxed 32 starts up to 1.5 Å off the site, and DFT the lowest one or two that stayed within 2.4 Å of it and left the other atoms on theirs. Any structure in which whole planes of the film had slid was set aside, even if lower, since these values are for the unfaulted film. The guest may be lower between the atoms, on top of the face, or where a neighbour has filled the site, none of which is sought here, and nor is any barrier.", "known_errors": ["Our check against measurements, mostly quoted ones, had only lone atoms in pure metals, with no halogen and only two on a lattice site. It added the interstitials' zero-point energies. For the deepest H's energy against the enthalpy of solution in the bulk, in 14 cases (H), rev-vdW-DF2 was off by a mean 0.11 eV (24% of their mean size), and by 21% in the changes between them, which met our mark. The first figure is 42% in RPBE, 52% in BEEF-vdW and 23% in r²SCAN+rVV10. For the face's state against the deepest, beside the enthalpy of segregation, in 15 cases (C, S, Si and H), rev-vdW-DF2 was off by a mean 0.29 eV (23% of their mean size), and by 56% in the changes between them, which missed our mark. The first figure is 25% in RPBE, 25% in BEEF-vdW and 30% in r²SCAN+rVV10. Those on a lattice site were off by 0.70 eV (50%) and 0.75 eV (79%), against measurements that we had marked beforehand as weak.", "In random samples, the differences between a case's states and tops moved by a mean 0.01 eV (1% of their mean size) and at most 0.10 eV, in 174 cases, with two more k-points each way in rev-vdW-DF2. Lone atoms' formation energies then moved by a mean 0.01 eV (1% of their mean size) and at most 0.14 eV, in 171 cases. The Bader charges' grid wasn't tested.", "Our DFT code, a second code with its own datasets, differed on the energies between states and tops by a mean 0.02 eV (1% of their mean size) and at most 0.14 eV, in 122 cases, and in r²SCAN+rVV10 by a mean 0.02 eV (1% of their mean size) and at most 0.15 eV, in 122 cases. It didn't repeat the formation energies.", "On lattice sites, a larger slab moved those differences in rev-vdW-DF2 by a mean 0.11 eV (13% of their mean size) and at most 0.53 eV, in 18 cases, and the formation energies by a mean 0.09 eV (5% of their mean size) and at most 0.59 eV, in 20 cases.", "Between the atoms, a larger slab moved those differences in rev-vdW-DF2 by a mean 0.08 eV (4% of their mean size) and at most 0.37 eV, in 9 cases, and the formation energies by a mean 0.05 eV (4% of their mean size) and at most 0.20 eV, in 9 cases.", "With three times the starts, on the same potential, 1 of 119 states and 1 of 15 tops were new or over 0.05 eV lower."], "sites": [{"site_under_the_outermost_atoms_Å": 0.0, "the_guest_lies": "in the site", "formation_energy_eV": {"rev-vdW-DF2": -3.14, "RPBE": -2.52, "BEEF-vdW": -2.87, "r²SCAN+rVV10": -3.17, "range": "0.65 eV, 22% of their mean size", "signs": "agree"}, "energy_over_that_at_4.5_Å_eV": {"rev-vdW-DF2": -2.39, "RPBE": -2.22, "BEEF-vdW": -2.14, "r²SCAN+rVV10": -2.54, "range": "0.40 eV, 17% of their mean size", "signs": "agree"}, "in_rev-vdW-DF2": {"move_off_the_site_Å": 0.04, "height_over_the_clean_face's_outermost_atoms_Å": -0.04, "nearest_neighbours_Å": {"Rh": [2.58, 2.58, 2.62, 2.64, 2.64, 2.73, 2.73]}, "bader_charge_e": 0.07, "largest_move_of_a_film_atom_Å": 0.04, "it_and_its_neighbours_Å": "As 0.00 0.00 -0.04; Rh 0.90 1.01 -2.24; Rh -0.81 -1.08 -2.24; Rh 1.75 -1.43 -1.37; Rh -0.83 2.41 -0.72; Rh -2.53 0.33 -0.72; Rh 1.72 2.11 0.02; Rh -1.72 -2.11 0.02"}}, {"site_under_the_outermost_atoms_Å": 0.7, "the_guest_lies": "in the site", "formation_energy_eV": {"rev-vdW-DF2": -2.35, "RPBE": -1.81, "BEEF-vdW": -2.2, "r²SCAN+rVV10": -2.34, "range": "0.54 eV, 25% of their mean size", "signs": "agree"}, "energy_over_that_at_4.5_Å_eV": {"rev-vdW-DF2": -1.6, "RPBE": -1.5, "BEEF-vdW": -1.46, "r²SCAN+rVV10": -1.71, "range": "0.25 eV, 16% of their mean size", "signs": "agree"}, "in_rev-vdW-DF2": {"move_off_the_site_Å": 0.06, "height_over_the_clean_face's_outermost_atoms_Å": -0.71, "nearest_neighbours_Å": {"Rh": [2.6, 2.6, 2.62, 2.62, 2.63, 2.63, 2.75, 2.75, 2.77]}, "bader_charge_e": 0.16, "largest_move_of_a_film_atom_Å": 0.09, "it_and_its_neighbours_Å": "As 0.00 0.00 -0.71; Rh 0.81 -2.37 -0.02; Rh 2.48 -0.32 -0.02; Rh -2.51 0.30 -1.38; Rh -0.80 2.40 -1.38; Rh 0.89 1.00 -2.98; Rh -0.80 -1.07 -2.98; Rh 1.78 2.09 -0.70; Rh -1.70 -2.17 -0.71; Rh 1.78 -1.45 -2.26"}}, {"site_under_the_outermost_atoms_Å": 2.2, "the_guest_lies": "in the site", "formation_energy_eV": {"rev-vdW-DF2": -1.11, "RPBE": -0.66, "BEEF-vdW": -1.08, "r²SCAN+rVV10": -1.04, "range": "0.45 eV, 46% of their mean size", "signs": "agree"}, "energy_over_that_at_4.5_Å_eV": {"rev-vdW-DF2": -0.36, "RPBE": -0.35, "BEEF-vdW": -0.34, "r²SCAN+rVV10": -0.41, "range": "0.07 eV, 19% of their mean size", "signs": "agree"}, "in_rev-vdW-DF2": {"move_off_the_site_Å": 0.04, "height_over_the_clean_face's_outermost_atoms_Å": -2.22, "nearest_neighbours_Å": {"Rh": [2.55, 2.55, 2.66, 2.68, 2.68, 2.69, 2.7, 2.7, 2.71, 2.71, 2.78, 2.78]}, "bader_charge_e": 0.27, "largest_move_of_a_film_atom_Å": 0.05, "it_and_its_neighbours_Å": "As 0.00 0.00 -2.22; Rh -0.85 -1.03 -0.05; Rh 0.84 1.03 -0.05; Rh 1.71 -1.40 -3.71; Rh -1.70 1.39 -0.70; Rh -0.85 2.43 -3.00; Rh -2.55 0.34 -3.00; Rh 0.88 1.04 -4.56; Rh -0.84 -1.07 -4.55; Rh 1.75 2.07 -2.24; Rh -1.68 -2.13 -2.24; Rh 2.62 -0.38 -1.37; Rh 0.89 -2.49 -1.37"}}, {"site_under_the_outermost_atoms_Å": 4.5, "the_guest_lies": "in the site", "formation_energy_eV": {"rev-vdW-DF2": -0.75, "RPBE": -0.3, "BEEF-vdW": -0.73, "r²SCAN+rVV10": -0.63, "range": "0.45 eV, 75% of their mean size", "signs": "agree"}, "in_rev-vdW-DF2": {"move_off_the_site_Å": 0.02, "height_over_the_clean_face's_outermost_atoms_Å": -4.56, "nearest_neighbours_Å": {"Rh": [2.67, 2.67, 2.67, 2.67, 2.69, 2.69, 2.69, 2.71, 2.71, 2.73, 2.73, 2.74]}, "bader_charge_e": 0.2, "largest_move_of_a_film_atom_Å": 0.04, "it_and_its_neighbours_Å": "As 0.00 0.00 -4.56; Rh -0.83 -1.06 -6.87; Rh 0.87 1.02 -6.87; Rh -0.84 2.43 -5.30; Rh -2.55 0.34 -5.30; Rh 1.72 -1.40 -6.08; Rh 0.85 1.03 -2.23; Rh -0.84 -1.04 -2.23; Rh 2.56 -0.35 -3.75; Rh 0.85 -2.44 -3.75; Rh 1.73 2.11 -4.54; Rh -1.72 -2.12 -4.54; Rh -1.73 1.41 -2.97"}}], "run_times": ["rev-vdW-DF2 single points on a crystal at several volumes in VASP (1 atoms): 361 s on 16 vCPUs (AMD EPYC).", "RPBE single points on a crystal at several volumes in VASP (1 atoms): 28 s on 16 vCPUs (Intel Xeon).", "BEEF-vdW single points on a crystal at several volumes in VASP (1 atoms): 242 s on 16 vCPUs (Intel Xeon).", "r²SCAN+rVV10 single points on a crystal at several volumes in VASP (1 atoms): 82 s on 16 vCPUs (AMD EPYC).", "a search with the learned potential PET-MAD, 5 runs (56 atoms): 41 to 77 s each on 16 vCPUs (AMD EPYC, Intel Xeon).", "rev-vdW-DF2 relaxation of a slab in VASP, with the learned potential PET-MAD choosing the steps, 6 runs (56 atoms): 996 to 1,644 s each on 16 vCPUs (AMD EPYC, Intel Xeon).", "rev-vdW-DF2 single point on a slab in VASP, with Bader's charges by critic2, 5 runs (56 atoms): 820 to 1,471 s each on 16 vCPUs (AMD EPYC, Intel Xeon).", "RPBE, BEEF-vdW and r²SCAN+rVV10 single points on a slab in VASP, 5 runs (56 atoms): 3,254 to 5,607 s each on 16 vCPUs (AMD EPYC, Intel Xeon).", "rev-vdW-DF2 test for spin in VASP, 5 runs (56 atoms): 4,342 to 12,407 s each on 16 vCPUs (AMD EPYC, Intel Xeon).", "rev-vdW-DF2 relaxation of a molecule, and its single points in four functionals, in VASP, 2 runs (2 to 4 atoms): 132 to 254 s each on 16 vCPUs (AMD EPYC)."]}